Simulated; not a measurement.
{"film": "amorphous In–Zn oxide (In:Zn = 1:2)", "defect": "an oxygen vacancy", "method": "Plane-wave PAW DFT in VASP 6.6.1, with the potentials In_d, Ga_d_GW, Zn, O and H, at 450 eV, in a periodic amorphous cell of about 72 metal atoms, made self-consistent at the one k-point (¼, ¼, ¼). Each run begins with a rough one in PBEsol, which in a charged cell gives a BRMIX warning, as it starts from neutral atoms. Every run is a single point at a structure that r²SCAN relaxed in our DFT code, in a cell that a learned potential had quenched. A defect's structure is a minimum from a search about one site. It needn't be the lowest there, nor its charge the stable one. The cell has one defect for about 100 O, and a uniform background cancels any charge. Its O are matched to the perfect film's by the least movement, which also names any vacant site, and a distance from the defect is from the nearest of that site and its H. r²SCAN and LAK are meta-GGAs, and HSE06 is a screened hybrid. A quadrupole coupling, as NMR sees it, is C_Q = eQV_zz/h, where V_zz is the largest principal value in size of the electric field gradient at the nucleus, with the atoms at rest and no spin. η is that tensor's asymmetry, from 0 to 1, and near 1 the sign of C_Q means little. Q is 2.85783 for ²H, −25.58 for ¹⁷O, 772 for ¹¹⁵In, 107 for ⁷¹Ga and 122 for ⁶⁷Zn, in mb (Pyykkö, Mol. Phys. 116, 1328, 2018), the last good to 8%. The cores are frozen, so their polarisation is left out. The atoms described are any H, any hydroxyl's O, the nearest metal to any H on metal and, where electrons are trapped, the nearby metal or pair of metals whose spheres gain most s electrons in r²SCAN. Beside an H, those must also match the metals that hold the electrons in our DFT code. If that leaves no O or no metal, the most changed one is added, which is that within 4 Å whose 1s level the defect moves most, up or down. In, Ga and Zn count as bonded to O within 2.65, 2.35 and 2.5 Å, and to H within 2.45, 2.2 and 2.25, and H to O within 1.3.", "film's_making": "The film is modelled by 7 cubic, periodic and stoichiometric cells of 156 atoms, with no surface and no hydrogen of their own. A learned potential cooled each from a melt, at 10 K/ps from 1,900 to 700 K, at no pressure. 1 more of this film's cells was dropped for beginning to crystallise. r²SCAN relaxed the cells to zero pressure, though a cube keeps a shear stress of about 1 GPa, and aged them: it put a vacancy (neutral, and +2) or a proton at each O, or a hydride beside each metal atom, relaxed, undid that and relaxed again, and kept any form that was over 0.04 eV lower with no O–O or metal–metal bond. A wider search can still find lower ones. A sputtered or ALD film isn't made so, and its structure may differ.", "known_errors": "Against PySCF's r²SCAN with all electrons in 11 small molecules, the gradients at In, Ga and Zn were on average 10 to 12% too small with the usual potentials, and 2 to 4% with semicore ones, which free the next s and p shells. With either they were about 4% too small at O, and 3% too large at H. In four cells of amorphous InGaZnO₄, semicore potentials raised In's by 10%, Ga's by 9% and Zn's by 4%. No value here is corrected for that. In five defects' cells with the usual potentials, a cutoff of 600 eV or four k-points moved an element's in r²SCAN by under 1% on average. No larger cell was tried, and no second code has repeated a film.", "lab_check": "Against seven measured couplings of Zn, Ga and O in crystalline oxides and hydroxides, r²SCAN's median miss was 20%, which misses our bar of 15%, LAK's 20% and HSE06's 18%. r²SCAN's were 20 to 26% too small at three Ga, 43% at the one Zn, and up to 17% too large at three O. With semicore potentials, which we tried afterwards, its median miss was 18%. We found none at In or H, or in a film.", "series": "Quadrupole couplings: oxygen vacancies in amorphous In–Zn oxide (In:Zn = 1:2)", "cell": {"name": "cell 7, site 108", "atoms_with_no_defect": "In24 Zn48 O84", "side_Å": 12.44, "film's_density_g/cm³": 6.17}, "charge": "+2", "metals_about_the_vacant_site_in_the_perfect_film": "InZn3", "atoms_within_4_Å_of_the_defect_or_described_below,_by_their_numbers_in_this_cell,_xyz_in_Å": "the vacant site: 0.00 0.00 0.00; Zn 30: 1.69 -0.22 1.28; Zn 31: -1.60 0.22 1.69; O 140: 0.38 0.57 2.28; In 4: 1.13 1.80 -1.46; O 88: 2.49 0.64 -0.34; O 105: -2.64 1.12 0.32; Zn 68: -0.40 -1.70 -2.33; Zn 35: -2.36 0.69 -1.57; O 146: -0.83 1.75 -2.20; O 141: 0.77 -0.30 -2.89; O 98: -2.22 -1.13 -2.09; O 149: -2.15 -1.64 2.12; O 82: 2.98 -1.51 1.15; O 127: 0.33 -3.34 -1.60", "about_this_form": ["The perfect film here is a lower form of the cell, to which the search for this defect led."], "nuclei": [{"nucleus": "¹⁷O of atom 140", "is": "the most changed O within 4 Å", "neighbours_(and_how_many_O_each_metal_has)": "Zn at 1.83 Å (3 O), Zn at 2.07 Å (4 O), Zn at 2.08 Å (4 O), Zn at 2.09 Å (4 O)", "from_the_defect_Å": 2.38, "in_the_perfect_film": "Zn at 1.92 Å (4 O), Zn at 1.98 Å (4 O), Zn at 1.98 Å (4 O), Zn at 1.99 Å (4 O)", "moved_from_there_Å": 1.23, "in_the_perfect_film_in_r²SCAN": {"C_Q_MHz": 2.43, "η": 0.91}, "C_Q_MHz": {"r²SCAN": 4.15, "LAK": 3.96, "HSE06": 4.25}, "η": {"r²SCAN": 0.32, "LAK": 0.37, "HSE06": 0.29}}, {"nucleus": "⁶⁷Zn of atom 30", "is": "the most changed metal within 4 Å", "neighbours": "O at 1.83, 1.83 and 2.00 Å; nearest metal Zn at 2.98 Å", "from_the_defect_Å": 2.14, "in_the_perfect_film": "O at 1.88, 1.92, 1.93 and 2.23 Å; nearest metal In at 3.11 Å", "moved_from_there_Å": 0.27, "in_the_perfect_film_in_r²SCAN": {"C_Q_MHz": 37.4, "η": 0.3}, "C_Q_MHz": {"r²SCAN": 50.8, "LAK": 51.5, "HSE06": 52.2}, "η": {"r²SCAN": 0.74, "LAK": 0.72, "HSE06": 0.81}}], "other_atoms_within_4_Å": {"columns": "the atom (and its neighbours), its distance from the defect in Å, C_Q in MHz in the perfect film in r²SCAN, the same here in r²SCAN, LAK and HSE06, and η here in r²SCAN", "rows": ["Zn 31 (4 O) 2.34 12.6 20.5 21.0 20.9 0.61", "In 4 (5 O, was 6 O) 2.57 216 -169 -169 -179 0.58", "O 88 (In2Zn2, was In2Zn3) 2.59 -2.31 -3.00 -2.86 -3.20 0.39", "O 105 (In2Zn2) 2.88 1.40 1.93 1.83 2.00 0.94", "Zn 68 (4 O) 2.91 -11.7 35.6 36.5 36.1 0.01", "Zn 35 (4 O) 2.92 22.3 23.3 23.8 23.6 0.50", "O 146 (In2Zn2) 2.93 -1.64 -3.13 -2.97 -3.30 0.31", "O 141 (In2Zn2) 3.00 3.38 2.60 2.46 2.73 0.95", "O 98 (InZn3) 3.25 -2.09 -1.93 -1.87 -1.96 0.72", "O 149 (Zn4) 3.44 -2.06 -1.89 -1.71 -2.01 0.60", "O 82 (In2Zn) 3.53 5.23 4.92 4.48 5.17 0.16", "O 127 (InZn3) 3.72 2.84 -2.21 2.10 -2.27 0.93"]}, "run_times": ["r²SCAN ground state, with core levels and field gradients, in VASP, 2 runs (155 to 156 atoms): 452 to 521 s each on 16 vCPUs (Intel Xeon).", "LAK ground state, with core levels and field gradients, in VASP (155 atoms): 661 s on 16 vCPUs (AMD EPYC).", "HSE06 ground state, with core levels and field gradients, in VASP (155 atoms): 1,714 s on 16 vCPUs (Intel Xeon)."]}